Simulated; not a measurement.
{"formula": "Si2ON2", "space_group": "Cmc2_1", "property": "point defect", "of": {"defect": "Y on Si's site"}, "method": {"name": "HSE06 supercell at one k-point, with the atoms relaxed from where r²SCAN left them after a search in PBEsol, and corrected for its size", "program": "VASP 6.6.1, with our DFT code for the band gap and the permittivities, and pydefect 0.10.1 for the correction", "known_error": "This sort of defect wasn't checked systematically, but donors' levels deeper than 0.1 eV were 0.3 eV from measured ones on average, and anion vacancies' 0.5 eV; those tests had no relaxation in the hybrid. This method failed a later check on impurities of many sorts, though it would have passed without the cases in Ge. It missed 11 of 52 measured levels, and we allowed at most a fifth. With each missed one put at a band edge, it was off by 17% of the gap on average, and a guess of mid-gap by 24%. That leaves out 54 more, which it hadn't settled or hadn't been run for. Of the 33 in hosts other than Ge it missed 2, and was off by 9%, against that guess's 24%."}, "notes": ["Charges from +3 to −1 were calculated, in a supercell of 80 atoms whose images lie 10.5 Å apart. There, at one mean-value k-point, away from Γ, VASP relaxed 42 defect structures with PBEsol, and then, with r²SCAN, the best at each charge that the defect held. A relaxation stops, often at its first step in the second functional, once it is predicted to gain under 4 meV more in the first or 8 meV in the second, and that gain is counted. One that runs out of steps may have up to 50 meV left. The size correction (after Kumagai and Oba) uses a static permittivity of 5.3 to 6.4 by axis.", "The remaining notes are on the crystal's structure and ground state.", "The gap in r²SCAN is typically 20 to 30% too narrow, by our tests."], "caution": "Some of these results are doubtful; see the notes after them.", "values": {"stable_charges": null, "transition_levels": null}, "structure": {"cell": {"a": 8.885, "b": 5.501, "c": 4.856}, "sites": [["Si", "8b", 0.1768, 0.1506, 0], ["O", "4a", 0, 0.2108, 0.0513], ["N", "8b", 0.2183, 0.1241, 0.6552]], "relaxed_in": "r²SCAN", "starting_structure": "a measured one from the Crystallography Open Database"}, "ground_state": {"method": "r²SCAN", "program": "our DFT code", "energy_above_hull_meV_per_atom": 0, "magnetic_order": "none"}, "notes_on_the_results": {"notes": ["The defect's levels aren't settled, since at a charge of +1 a run didn't finish or didn't settle. The study goes on without counting those runs of the defect, so none of the numbers below is settled.", "VASP then relaxed the perfect cell and six of the defect's structures in HSE06, on the same lattice. The perfect cell's atoms moved by up to 0.03 Å, which gained 0.02 eV, and the defect's structures were given the same moves beforehand. The valence-band top is the perfect cell's highest level, moved by r²SCAN's step from its k-point to the true top. The gap of 6.59 eV is HSE06's by our DFT code on r²SCAN's structure, less the 0.02 eV by which relaxing narrowed it at the cell's k-point.", "As the Fermi level rises through the gap, the defect's charge goes from +3 to 0, then −1. (+3/0) lies 0.58 eV above the valence-band top and 6.00 eV below the conduction-band bottom. It takes more than one electron at once (negative U), and there the charge +2 lies 0.62 eV higher and +1 lies 0.70 eV higher. (0/−1) lies 1.17 eV above the valence-band top and 5.41 eV below the conduction-band bottom.", "Counting from the valence-band top, the study from r²SCAN's energies, in HSE06's gap of 6.61 eV on r²SCAN's structure, has (+3/0) unsettled at 0.38 eV; (0/−1) at 1.78 eV. That study's energy at a charge of 0 isn't plain r²SCAN's, whose self-interaction tends to spread a carrier. The trapped hole's energy is taken from its orbital, as calculated in the same structure without that carrier.", "At a charge of −1, it has 1 O at 2.03 Å and 3 N at 2.12 to 2.17 Å, where Si had 1 O at 1.62 Å and 3 N at 1.72 Å, and lies 0.4 Å off the site, and one O atom has moved 0.8 Å away from the defect's site. At a charge of 0, with one unpaired electron and 78% of the atoms' spin on one N, it has 1 O at 2.03 Å and 3 N at 2.14 to 2.50 Å, where Si had 1 O at 1.62 Å and 3 N at 1.72 Å, and lies 0.9 Å off the site, and one O atom has moved 0.8 Å away from the defect's site. At a charge of +3, it has 2 O at 2.06 to 2.43 Å and 2 N at 2.20 to 2.46 Å, where Si had 1 O at 1.62 Å and 3 N at 1.72 Å (of which 2 N are now 3.87 to 4.15 Å away), and lies 2.5 Å off the site, and one N atom has moved 1.4 Å off its site, and two N have formed a bond of 1.24 Å.", "The defect's own relaxation in HSE06 gained 0.03 eV at +3, 0.04 eV at +2, 0.13 eV at +1, 0.02 eV at 0 and 0.03 eV at −1. With self-interaction taken out, the study in r²SCAN traps a hole 1.78 eV from the valence-band top, at a charge of 0. Methods can differ by half an eV or more on such a carrier, even on one structure.", "At a charge of 0 the defect can capture an electron from the conduction-band bottom, which frees 5.41 eV. Its luminescence isn't settled, since its levels aren't, so these numbers are only for information. The atoms then move, by 5.9 amu^½ Å in mass-weighted distance, and give 1.40 eV to phonons, so the emission peaks at 4.01 eV. Of that relaxation, 0.30 eV is the correction for the cell's size, mostly for the ions' polarisation beyond it. The motion and its forces are only those within the cell. By the forces that set off that motion, the phonons' mean energy is 78 meV, and so the Huang–Rhys factor is 18. That makes the band 0.78 eV wide at half its height in the cold, and 0.82 eV at 300 K. The two states' parabolas cross 2.9 eV up, which is the classical barrier to capture without light. Any error in HSE06's gap passes into these energies.", "At a charge of +1 at least one starting structure didn't settle, or rearranged the whole cell, and is left out.", "At a charge of +3 it has moved so far that it is really an interstitial beside a vacancy. This Y has no valence electron left to give once the defect's charge is −1, so at +3 the further holes are on the host's atoms. Only the nearest neighbours are listed, so longer bonds may be left out.", "No functional gave this defect settled charges or levels, so there are none to compare. The defect wasn't calculated in DD-RSH-CAM.", "Across a series of dopants on Si's site in this crystal, r²SCAN, HSE06 and DD-RSH-CAM mostly agree on the trend of the levels that all three give as values. Among 9 dopants, 36 pairs of those levels have the same charges and lie at least 5% of the gap apart in some functional, and all three put 34 of these pairs in the same order. That leaves out any level that one of them doesn't settle, on which they may agree less. On whether a dopant can turn positive, negative, both or neither anywhere in the gap, they agree for 6 of the 7 whose stable charges all three give."]}, "run_times": {"this_property": ["Our DFT code, r²SCAN single point (10 atoms, 72 k-points): 4 s on 4 vCPUs (AMD EPYC).", "Our DFT code, HSE06 single point with band energies (10 atoms, 60 k-points, bands at 2 k-points): 28 s on 16 vCPUs (AMD EPYC).", "Our DFT code, r²SCAN single point with band energies (10 atoms, 180 k-points, bands at 4 k-points): 5 s on 4 vCPUs (AMD EPYC).", "Our DFT code, r²SCAN DFPT Γ-point phonons, permittivity and Born charges with their ground state (10 atoms, 72 k-points, further k-points of its own for the field's response): 14 s on 16 vCPUs (AMD EPYC).", "pydefect, finite-size charge corrections, 55 runs: 2 to 4 s each on 4 vCPUs, summing to 2.2 min.", "Its runs, timed or not, include those on the perfect crystal, and the semilocal search for the defect's structures."]}}